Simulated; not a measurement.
{"series": "on bare Cu(110): MCl₅ dissociates at its bond to Cl", "what_changes": "the central atom M", "about": "These values are gathered from the members' own records, and the series may have further members that aren't given here. A pair of members is compared in the methods that have both. The methods disagree on it if two put it in opposite orders, each by more than any stated margin, and it's otherwise too close to tell if one is within that margin. Signs are counted likewise. A percentage is null where the mean size is within the margin. Agreement between methods doesn't show that they're right.", "quantities": [{"quantity": "the barrier from the lowest earlier minimum on the surface to the saddle, in eV", "methods_and_checks": ["Plane-wave PAW DFT on slabs in the DFT code, with no zero-point terms. A learned potential proposed the structures, r²SCAN+rVV10 converged them, and any other method is a single point on those. This sort of step missed our check against measurements. Against 10 barriers from the gas to the dissociation of H₂, CH₄ and NH₃ on elemental metals, derived from experiments, r²SCAN+rVV10 was off by 0.34 eV on average (55% of their mean size), and too low in 9. Of 24 differences over 0.3 eV between those cases, r²SCAN+rVV10 had the right sign in 24, and was off by 0.26 eV (35%) on average. Most of the references are for a rigid face, where ours relaxes. That of H₂ on Ru is on the way in from the gas, where ours is a later saddle. No precursor was checked. RPBE has no dispersion term, so can put a state that dispersion binds, as it does a large adsorbed molecule, far too high. The methods' agreement is therefore also counted without it."], "members": [{"member": "Mo", "r²SCAN+rVV10": 0.3, "rev-vdW-DF2": 0.21, "RPBE": 0.29}, {"member": "W", "r²SCAN+rVV10": 0.17, "rev-vdW-DF2": 0.16, "RPBE": 0.19}], "agreement": {"margin": 0.03, "all methods but RPBE": {"on_each_member's_sign": {"agree": 2, "disagree": 0}, "on_each_pair's_order": {"agree": 1, "disagree": 0}}, "all methods": {"on_each_member's_sign": {"agree": 2, "disagree": 0}, "on_each_pair's_order": {"agree": 1, "disagree": 0}}, "rev-vdW-DF2 against r²SCAN+rVV10": {"on_each_member's_sign": {"agree": 2, "disagree": 0}, "on_each_pair's_order": {"agree": 1, "disagree": 0}, "mean_difference": -0.05, "mean_absolute_difference_as_percent_of_the_mean_size": 21.3, "mean_absolute_difference_in_changes_between_members_as_percent_of_their_mean_size": 61.5}, "RPBE against r²SCAN+rVV10": {"on_each_member's_sign": {"agree": 2, "disagree": 0}, "on_each_pair's_order": {"agree": 1, "disagree": 0}, "mean_difference": 0.005, "mean_absolute_difference_as_percent_of_the_mean_size": 6.4, "mean_absolute_difference_in_changes_between_members_as_percent_of_their_mean_size": 23.1}}}, {"quantity": "the largest rise on the whole way from the reactants to the products, any desorption included, in eV", "methods_and_checks": ["Plane-wave PAW DFT on slabs in the DFT code, with no zero-point terms. A learned potential proposed the structures, r²SCAN+rVV10 converged them, and any other method is a single point on those. This sort of step missed our check against measurements. Against 10 barriers from the gas to the dissociation of H₂, CH₄ and NH₃ on elemental metals, derived from experiments, r²SCAN+rVV10 was off by 0.34 eV on average (55% of their mean size), and too low in 9. Of 24 differences over 0.3 eV between those cases, r²SCAN+rVV10 had the right sign in 24, and was off by 0.26 eV (35%) on average. Most of the references are for a rigid face, where ours relaxes. That of H₂ on Ru is on the way in from the gas, where ours is a later saddle. No precursor was checked. RPBE has no dispersion term, so can put a state that dispersion binds, as it does a large adsorbed molecule, far too high. The methods' agreement is therefore also counted without it."], "members": [{"member": "Mo", "r²SCAN+rVV10": 0.3, "rev-vdW-DF2": 0.21, "RPBE": 0.29}, {"member": "W", "r²SCAN+rVV10": 0.17, "rev-vdW-DF2": 0.16, "RPBE": 0.19}], "agreement": {"margin": 0.03, "all methods but RPBE": {"on_each_member's_sign": {"agree": 2, "disagree": 0}, "on_each_pair's_order": {"agree": 1, "disagree": 0}}, "all methods": {"on_each_member's_sign": {"agree": 2, "disagree": 0}, "on_each_pair's_order": {"agree": 1, "disagree": 0}}, "rev-vdW-DF2 against r²SCAN+rVV10": {"on_each_member's_sign": {"agree": 2, "disagree": 0}, "on_each_pair's_order": {"agree": 1, "disagree": 0}, "mean_difference": -0.05, "mean_absolute_difference_as_percent_of_the_mean_size": 21.3, "mean_absolute_difference_in_changes_between_members_as_percent_of_their_mean_size": 61.5}, "RPBE against r²SCAN+rVV10": {"on_each_member's_sign": {"agree": 2, "disagree": 0}, "on_each_pair's_order": {"agree": 1, "disagree": 0}, "mean_difference": 0.005, "mean_absolute_difference_as_percent_of_the_mean_size": 6.4, "mean_absolute_difference_in_changes_between_members_as_percent_of_their_mean_size": 23.1}}}, {"quantity": "the saddle's energy from the gas, in eV", "methods_and_checks": ["Plane-wave PAW DFT on slabs in the DFT code, with no zero-point terms. A learned potential proposed the structures, r²SCAN+rVV10 converged them, and any other method is a single point on those. This sort of step missed our check against measurements. Against 10 barriers from the gas to the dissociation of H₂, CH₄ and NH₃ on elemental metals, derived from experiments, r²SCAN+rVV10 was off by 0.34 eV on average (55% of their mean size), and too low in 9. Of 24 differences over 0.3 eV between those cases, r²SCAN+rVV10 had the right sign in 24, and was off by 0.26 eV (35%) on average. Most of the references are for a rigid face, where ours relaxes. That of H₂ on Ru is on the way in from the gas, where ours is a later saddle. No precursor was checked. RPBE has no dispersion term, so can put a state that dispersion binds, as it does a large adsorbed molecule, far too high. The methods' agreement is therefore also counted without it."], "members": [{"member": "Mo", "r²SCAN+rVV10": -4.92, "rev-vdW-DF2": -3.62, "RPBE": -1.88}, {"member": "W", "r²SCAN+rVV10": -4.03, "rev-vdW-DF2": -2.92, "RPBE": -1.1}], "agreement": {"margin": 0.03, "all methods but RPBE": {"on_each_member's_sign": {"agree": 2, "disagree": 0}, "on_each_pair's_order": {"agree": 1, "disagree": 0}}, "all methods": {"on_each_member's_sign": {"agree": 2, "disagree": 0}, "on_each_pair's_order": {"agree": 1, "disagree": 0}}, "rev-vdW-DF2 against r²SCAN+rVV10": {"on_each_member's_sign": {"agree": 2, "disagree": 0}, "on_each_pair's_order": {"agree": 1, "disagree": 0}, "mean_difference": 1.21, "mean_absolute_difference_as_percent_of_the_mean_size": 26.9, "mean_absolute_difference_in_changes_between_members_as_percent_of_their_mean_size": 21.3}, "RPBE against r²SCAN+rVV10": {"on_each_member's_sign": {"agree": 2, "disagree": 0}, "on_each_pair's_order": {"agree": 1, "disagree": 0}, "mean_difference": 2.99, "mean_absolute_difference_as_percent_of_the_mean_size": 66.7, "mean_absolute_difference_in_changes_between_members_as_percent_of_their_mean_size": 12.4}}}, {"quantity": "the adsorption energy, in eV", "methods_and_checks": ["Plane-wave PAW DFT on slabs in the DFT code, with no zero-point terms. A learned potential proposed the structures, r²SCAN+rVV10 converged them, and any other method is a single point on those. This sort of step missed our check against measurements. Against 10 barriers from the gas to the dissociation of H₂, CH₄ and NH₃ on elemental metals, derived from experiments, r²SCAN+rVV10 was off by 0.34 eV on average (55% of their mean size), and too low in 9. Of 24 differences over 0.3 eV between those cases, r²SCAN+rVV10 had the right sign in 24, and was off by 0.26 eV (35%) on average. Most of the references are for a rigid face, where ours relaxes. That of H₂ on Ru is on the way in from the gas, where ours is a later saddle. No precursor was checked. RPBE has no dispersion term, so can put a state that dispersion binds, as it does a large adsorbed molecule, far too high. The methods' agreement is therefore also counted without it."], "members": [{"member": "Mo", "r²SCAN+rVV10": -5.22, "rev-vdW-DF2": -3.83, "RPBE": -2.18}, {"member": "W", "r²SCAN+rVV10": -4.2, "rev-vdW-DF2": -3.08, "RPBE": -1.29}], "agreement": {"margin": 0.03, "all methods but RPBE": {"on_each_member's_sign": {"agree": 2, "disagree": 0}, "on_each_pair's_order": {"agree": 1, "disagree": 0}}, "all methods": {"on_each_member's_sign": {"agree": 2, "disagree": 0}, "on_each_pair's_order": {"agree": 1, "disagree": 0}}, "rev-vdW-DF2 against r²SCAN+rVV10": {"on_each_member's_sign": {"agree": 2, "disagree": 0}, "on_each_pair's_order": {"agree": 1, "disagree": 0}, "mean_difference": 1.25, "mean_absolute_difference_as_percent_of_the_mean_size": 26.6, "mean_absolute_difference_in_changes_between_members_as_percent_of_their_mean_size": 26.5}, "RPBE against r²SCAN+rVV10": {"on_each_member's_sign": {"agree": 2, "disagree": 0}, "on_each_pair's_order": {"agree": 1, "disagree": 0}, "mean_difference": 2.97, "mean_absolute_difference_as_percent_of_the_mean_size": 63.2, "mean_absolute_difference_in_changes_between_members_as_percent_of_their_mean_size": 12.7}}}, {"quantity": "the reaction energy, in eV", "methods_and_checks": ["Plane-wave PAW DFT on slabs in the DFT code, with no zero-point terms. A learned potential proposed the structures, r²SCAN+rVV10 converged them, and any other method is a single point on those. This sort of step missed our check against measurements. Against 10 barriers from the gas to the dissociation of H₂, CH₄ and NH₃ on elemental metals, derived from experiments, r²SCAN+rVV10 was off by 0.34 eV on average (55% of their mean size), and too low in 9. Of 24 differences over 0.3 eV between those cases, r²SCAN+rVV10 had the right sign in 24, and was off by 0.26 eV (35%) on average. Most of the references are for a rigid face, where ours relaxes. That of H₂ on Ru is on the way in from the gas, where ours is a later saddle. No precursor was checked. RPBE has no dispersion term, so can put a state that dispersion binds, as it does a large adsorbed molecule, far too high. The methods' agreement is therefore also counted without it."], "members": [{"member": "Mo", "r²SCAN+rVV10": -5.97, "rev-vdW-DF2": -4.46, "RPBE": -2.6}, {"member": "W", "r²SCAN+rVV10": -4.92, "rev-vdW-DF2": -3.76, "RPBE": -1.79}], "agreement": {"margin": 0.03, "all methods but RPBE": {"on_each_member's_sign": {"agree": 2, "disagree": 0}, "on_each_pair's_order": {"agree": 1, "disagree": 0}}, "all methods": {"on_each_member's_sign": {"agree": 2, "disagree": 0}, "on_each_pair's_order": {"agree": 1, "disagree": 0}}, "rev-vdW-DF2 against r²SCAN+rVV10": {"on_each_member's_sign": {"agree": 2, "disagree": 0}, "on_each_pair's_order": {"agree": 1, "disagree": 0}, "mean_difference": 1.33, "mean_absolute_difference_as_percent_of_the_mean_size": 24.5, "mean_absolute_difference_in_changes_between_members_as_percent_of_their_mean_size": 33.3}, "RPBE against r²SCAN+rVV10": {"on_each_member's_sign": {"agree": 2, "disagree": 0}, "on_each_pair's_order": {"agree": 1, "disagree": 0}, "mean_difference": 3.25, "mean_absolute_difference_as_percent_of_the_mean_size": 59.7, "mean_absolute_difference_in_changes_between_members_as_percent_of_their_mean_size": 22.9}}}]}